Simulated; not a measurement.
{"formula": "CsMn(SCN)3", "space_group": "P2_1/c", "property": "band gap and magnetic moments under pressure", "method": {"name": "r²SCAN, from cells of slightly less and more volume with the shape and atoms relaxed, at 0 K", "program": "dft", "known_error": "In our tests of r²SCAN on nine mostly stiff crystals without moments, the gap's dE/d ln V was on average 1.0 eV from the measured one and its dE/dP 7 meV per GPa, though a soft crystal's error per GPa can be many times that, and those tests say nothing of a magnet's slopes."}, "notes": ["The remaining notes are on the crystal's structure and ground state.", "r²SCAN can choose the wrong magnetic order, or give one to a crystal that really has none."], "caution": "Some of these results are doubtful; see the notes after them.", "values": {"gap_slope_with_pressure_meV_per_GPa": -53.1, "gap_slope_with_log_volume_eV": 0.69, "least_direct_gap_slope_with_log_volume_eV": 0.69, "log_moment_slope_with_log_volume": 0.03, "hydrostatic_bulk_modulus_GPa": 13.0}, "structure": {"cell": {"a": 5.681, "b": 13.665, "c": 13.547, "beta": 109.08}, "sites": [["Cs", "4e", 0.071, 0.2206, 0.2148], ["Mn", "2a", 0, 0, 0], ["Mn", "2d", 0.5, 0, 0.5], ["C", "4e", 0.0369, 0.5961, 0.0758], ["C", "4e", 0.3236, 0.5494, 0.738], ["C", "4e", 0.4812, 0.6224, 0.4944], ["N", "4e", 0.1535, 0.0611, 0.426], ["N", "4e", 0.2093, 0.5028, 0.6654], ["N", "4e", 0.2783, 0.5911, 0.4738], ["S", "4e", 0.239, 0.1671, 0.9776], ["S", "4e", 0.2956, 0.6482, 0.0783], ["S", "4e", 0.4797, 0.6157, 0.8383]], "relaxed_in": "r²SCAN", "starting_structure": "a measured one from the Crystallography Open Database"}, "ground_state": {"method": "r²SCAN", "program": "dft", "energy_above_hull_meV_per_atom": 175, "band_gap_eV": 2.52, "magnetic_order": "antiferromagnetic"}, "notes_on_the_results": {"notes": ["With 2% less and more volume (steps of 0.02 in ln V), and the shape and atoms relaxed, in the same magnetic order, the pressure changes by +0.28 and −0.24 GPa, which is a bulk modulus of 13.0 GPa. Each 1% of volume changes a by 0.18%, b by 0.57% and c by 0.30%, and the angles too.", "The r²SCAN gap changes by −14 meV when squeezed and by +13 meV when stretched, so dE/d ln V is 0.69 eV and dE/dP is −53.1 meV per GPa.", "The gap stays direct, so the least direct gap has nearly the same slope.", "The integral of the spin density's size, which is 0.45 μB per atom, changes by −0.05% when squeezed and by +0.05% when stretched, so d ln m/d ln V is 0.03.", "A slope of under 1 eV in the volume is within the method's error, so even its sign is unsure.", "The remaining notes are on the crystal's structure and ground state.", "Without a U, the gap in r²SCAN of a compound with moments on an open d shell can be several times too narrow."]}, "run_times": {"this_property": ["r²SCAN relaxation in a fixed cell, 7 runs (88 atoms, 24 k-points, spin-polarised): from 2.7 min (2 steps) to 20 min (5 steps) on 16 vCPUs (Intel Xeon), summing to 50 min.", "r²SCAN single point with band energies, 3 runs (88 atoms, 24 k-points, bands at 25 k-points, spin-polarised): 3.7 to 4.3 min each on 16 vCPUs (Intel Xeon), summing to 12 min.", "Together these used 17 vCPU-hours."]}}